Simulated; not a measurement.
{"material": "amorphous SiO₂/largely crystalline HfO₂ with an oxide layer of 75% Te and 25% Ga", "family": "dipole layers between amorphous silica and largely crystalline hafnia", "design": {"dopant": "Ga", "codopant": "Te", "share": 75}, "added_cations_1e14_per_cm2": {"Ga": 1.81, "Te": 5.44}, "method": "Learned potentials made this structure. NEP89 quenched the two films, and PET-MAD relaxed them, and then, with every mass set to 25 u, melted the middle of the stack at 5000 K, held it at 3200 K for 4.5 ps, cooled it to 1400 K in 9 ps and then to 100 K, and relaxed it. r²SCAN at 500 eV (PAW, Γ point, dipole correction) then relaxed it for up to 12 steps, towards 0.12 eV/Å. Atoms tagged 0 stayed where the potentials put them, and those tagged 2 moved as one body. The undoped stacks' and crystalline oxides' values were calculated beforehand in the DFT code, with the same PAW files. A threshold shift is the vacuum step of a blank, which is the same stack with a layer of HfO₂, less this stack's.", "check_against_measurements": "This method missed its check: for six elements, differences between mean shifts were 0.32 V off, where 0.25 was allowed and predicting no change gives 0.44. That supports a large change's direction, and not its size. The other quantities are unchecked. No measured shift was compared for Ga. No measured shift was compared for Te.", "limits": "There is no silicon channel, gate metal or fixed charge, and the layer was put at the interface by hand. The potentials have no explicit long-range electrostatics. PET-MAD's energies favour large dipoles more than r²SCAN's do, so it probably exaggerates differences between layers. The slab's free faces can set its gap. The melt's height is fixed by an assumed volume for each oxide, which the added thickness mostly repeats.", "note": "This is one small glass. Its step scatters from glass to glass by 0.6 to 1.2 V, depending on the layer, so only the mean of many is a prediction. A state's shares are as the DFT code divides it among the atoms, and another division would give other shares.", "zero_of_the_shifts": "The blank only adds HfO₂ to HfO₂, which should shift nothing, yet its vacuum step lies 0.26 ± 0.05 V from that of the stack with no layer, for an unknown cause. So the zero of these shifts is unsure by about that much, and those from the blank were mostly more negative than the measured ones.", "threshold_shift_of_all_cells_V": {"mean": -0.64, "standard_error": 0.068, "cells": 127, "mean_from_the_stack_with_no_layer": -0.374}, "r2SCAN": {"vacuum_step_hafnia_less_silica_eV": -1.639, "slab_gap_eV": 3.603, "highest_filled_state_shares": {"Si": 0.02, "O": 0.91, "Hf": 0.01, "Te": 0.06, "Ga": 0.0}, "lowest_empty_state_shares": {"Si": 0.0, "O": 0.48, "Hf": 0.05, "Te": 0.46, "Ga": 0.01}, "threshold_shift_V": 0.246, "largest_force_left_eV_per_angstrom": 0.187, "dopants": {"Ga": {"effective_coordination_number": 4.36, "oxygen_bond_angstrom": 1.873, "share_of_its_oxygens_on_Si": 0.0, "share_of_its_oxygens_on_Hf": 0.89}, "Te": {"effective_coordination_number": 3.45, "oxygen_bond_angstrom": 1.936, "share_of_its_oxygens_on_Si": 0.06, "share_of_its_oxygens_on_Hf": 0.72}}, "Si_O_Si_bridges": 48, "oxygens_on_one_Si": 1, "O_O_bonds": 0}, "structure_from_the_learned_potentials": {"cell_angstrom": [10.5, 10.5, 30.0], "elements": "Si O O O O O O O O O Si Si O Si O O O O O Si O O Si Si Si O O Si O O O O O Si Si Si Si O O O Si O Si O O Si O Si O O O O O O O Si Si O O Si O Si Si O O Si O O O O O Si Hf Hf O Hf Hf O O O Hf O Hf O O O O O O O O O O O Hf Hf O O O O O O O O O O O Hf O O O Hf O Hf Hf O Hf O O Hf O Hf Hf O O Hf O O Hf O O Hf Hf O Hf O O O Hf O Hf O O Hf Te O Te Te O Te Ga O O O Te O O O O O O O O Ga O O Te", "tags": "01001000000011111010000110011010001111010101011010101011001001100001111011121212221222222221112211222112122112121211121212221112211121211112122111111111111111111111111", "positions_angstrom": [[1.001, 0.464, 6.407], [0.754, 9.235, 10.135], [0.733, 9.462, 5.78], [10.414, 1.648, 6.065], [2.736, 8.769, 11.904], [9.079, 9.995, 8.744], [3.467, 5.588, 7.619], [7.79, 6.24, 5.419], [2.524, 7.428, 5.794], [0.857, 7.606, 7.732], [3.625, 1.691, 6.87], [9.263, 5.832, 6.001], [9.186, 1.788, 12.468], [4.177, 9.447, 11.66], [6.422, 1.692, 12.425], [7.585, 3.964, 12.32], [7.283, 6.576, 11.821], [1.061, 4.887, 7.968], [0.691, 10.478, 12.414], [0.24, 6.236, 8.361], [2.949, 3.075, 7.357], [9.174, 3.035, 8.098], [0.988, 7.881, 6.129], [8.117, 5.226, 11.474], [2.349, 3.737, 11.373], [4.939, 6.402, 5.47], [7.831, 2.153, 6.041], [0.138, 1.417, 11.787], [0.28, 6.391, 9.948], [4.55, 7.909, 7.551], [4.844, 1.733, 10.47], [6.599, 3.22, 8.098], [0.977, 0.293, 8.012], [2.572, 4.368, 8.231], [7.754, 2.401, 11.897], [0.055, 10.403, 9.254], [0.468, 6.173, 11.535], [7.448, 8.961, 10.596], [10.41, 6.859, 5.409], [3.938, 7.231, 15.647], [3.802, 6.824, 6.586], [7.854, 2.307, 10.28], [9.294, 2.764, 6.475], [8.04, 4.82, 9.881], [5.089, 1.95, 6.203], [6.452, 7.774, 11.128], [2.622, 3.964, 9.788], [7.906, 3.385, 9.075], [1.225, 2.626, 11.841], [3.947, 0.714, 8.104], [4.131, 0.343, 12.461], [9.305, 6.053, 7.626], [10.414, 1.186, 10.211], [6.349, 5.993, 7.58], [1.744, 5.204, 11.881], [4.749, 1.901, 12.206], [7.565, 9.588, 9.074], [6.233, 4.165, 5.644], [0.531, 7.653, 12.23], [6.339, 5.727, 5.974], [6.504, 0.295, 8.849], [4.958, 0.569, 9.37], [1.159, 9.066, 11.693], [2.498, 0.951, 5.959], [7.126, 8.416, 8.055], [6.422, 2.822, 6.511], [9.533, 4.225, 5.749], [9.624, 5.44, 12.019], [5.677, 7.123, 9.864], [3.755, 3.301, 12.013], [4.466, 9.683, 10.092], [5.906, 7.376, 8.286], [1.778, 2.724, 20.338], [8.96, 2.795, 20.458], [0.091, 1.701, 20.344], [8.844, 6.999, 24.162], [5.447, 8.092, 20.46], [1.841, 8.253, 22.578], [3.621, 9.156, 20.818], [1.844, 0.279, 22.773], [3.593, 9.665, 23.062], [5.343, 8.253, 22.58], [7.077, 5.439, 19.378], [0.096, 5.849, 24.586], [3.593, 3.042, 24.533], [8.844, 5.527, 22.776], [0.094, 8.289, 24.535], [5.342, 3.003, 22.577], [7.089, 3.041, 24.532], [7.093, 8.292, 24.538], [3.595, 0.602, 24.586], [8.71, 6.729, 18.838], [3.557, 4.054, 20.761], [7.286, 1.633, 20.759], [3.594, 4.414, 23.062], [0.094, 9.664, 23.064], [1.2, 4.026, 18.543], [8.471, 10.156, 16.281], [0.094, 3.041, 24.531], [7.092, 0.602, 24.591], [1.844, 3.004, 22.577], [5.513, 0.856, 19.111], [10.441, 6.866, 20.794], [3.594, 5.852, 24.589], [8.647, 9.351, 18.75], [8.843, 8.254, 22.58], [5.345, 0.278, 22.772], [0.013, 5.558, 19.273], [7.18, 6.949, 20.779], [5.342, 5.528, 22.773], [5.061, 6.25, 19.865], [7.093, 9.664, 23.066], [4.314, 2.396, 16.542], [1.845, 6.999, 24.16], [5.439, 2.574, 20.489], [0.383, 7.434, 18.011], [5.524, 7.782, 16.731], [8.842, 0.277, 22.777], [2.498, 1.868, 18.548], [5.344, 1.749, 24.16], [7.034, 4.161, 21.001], [8.843, 1.75, 24.162], [5.343, 6.999, 24.162], [7.092, 5.852, 24.586], [8.274, 1.609, 18.412], [5.642, 4.038, 16.839], [3.562, 1.497, 20.718], [0.094, 0.602, 24.587], [1.845, 1.751, 24.16], [6.232, 6.006, 17.462], [0.022, 9.355, 20.965], [2.393, 3.324, 17.05], [7.092, 4.415, 23.062], [0.192, 4.214, 20.93], [0.094, 4.415, 23.061], [3.123, 10.247, 17.064], [3.773, 4.665, 17.707], [7.075, 9.454, 20.778], [8.842, 8.114, 20.475], [1.846, 5.529, 22.77], [1.589, 8.129, 20.565], [3.59, 8.292, 24.532], [8.843, 3.003, 22.578], [3.622, 0.207, 19.11], [9.265, 8.39, 17.168], [5.359, 8.412, 12.169], [3.638, 1.141, 15.169], [8.539, 2.05, 16.561], [0.334, 9.546, 16.603], [3.563, 5.714, 14.513], [7.286, 0.303, 19.41], [7.109, 8.046, 15.563], [5.436, 9.86, 15.912], [5.128, 4.868, 15.063], [7.054, 9.986, 14.961], [4.555, 2.235, 13.933], [7.016, 1.48, 15.55], [1.919, 9.354, 18.972], [2.136, 6.425, 19.6], [2.257, 4.842, 15.514], [5.877, 3.682, 18.858], [1.971, 2.057, 15.508], [7.627, 3.707, 16.618], [3.576, 5.324, 19.414], [5.174, 8.685, 18.526], [8.862, 4.296, 19.115], [1.953, 8.686, 17.172]]}, "structure_after_r2SCAN": {"cell_angstrom": [10.5, 10.5, 30.0], "elements": "Si O O O O O O O O O Si Si O Si O O O O O Si O O Si Si Si O O Si O O O O O Si Si Si Si O O O Si O Si O O Si O Si O O O O O O O Si Si O O Si O Si Si O O Si O O O O O Si Hf Hf O Hf Hf O O O Hf O Hf O O O O O O O O O O O Hf Hf O O O O O O O O O O O Hf O O O Hf O Hf Hf O Hf O O Hf O Hf Hf O O Hf O O Hf O O Hf Hf O Hf O O O Hf O Hf O O Hf Te O Te Te O Te Ga O O O Te O O O O O O O O Ga O O Te", "tags": "01001000000011111010000110011010001111010101011010101011001001100001111011121212221222222221112211222112122112121211121212221112211121211112122111111111111111111111111", "positions_angstrom": [[1.001, 0.464, 6.407], [0.77, 9.24, 10.133], [0.733, 9.462, 5.78], [10.414, 1.648, 6.065], [2.738, 8.813, 11.923], [9.079, 9.995, 8.744], [3.467, 5.588, 7.619], [7.79, 6.24, 5.419], [2.524, 7.428, 5.794], [0.857, 7.606, 7.732], [3.625, 1.691, 6.87], [9.263, 5.832, 6.001], [9.238, 1.843, 12.454], [4.19, 9.462, 11.681], [6.474, 1.644, 12.373], [7.563, 3.966, 12.309], [7.282, 6.575, 11.826], [1.061, 4.887, 7.968], [0.667, 10.477, 12.414], [0.24, 6.236, 8.361], [2.949, 3.075, 7.357], [9.174, 3.035, 8.098], [0.988, 7.881, 6.129], [8.12, 5.224, 11.468], [2.387, 3.748, 11.378], [4.939, 6.402, 5.47], [7.831, 2.153, 6.041], [0.169, 1.429, 11.771], [0.282, 6.392, 9.948], [4.55, 7.909, 7.551], [4.848, 1.744, 10.456], [6.599, 3.22, 8.098], [0.977, 0.293, 8.012], [2.572, 4.368, 8.231], [7.792, 2.403, 11.89], [0.057, 10.4, 9.254], [0.482, 6.167, 11.533], [7.451, 8.958, 10.594], [10.41, 6.859, 5.409], [4.95, 6.519, 15.794], [3.802, 6.824, 6.586], [7.879, 2.309, 10.273], [9.294, 2.764, 6.475], [8.037, 4.823, 9.876], [5.089, 1.95, 6.203], [6.451, 7.775, 11.125], [2.666, 3.976, 9.792], [7.906, 3.385, 9.075], [1.276, 2.617, 11.819], [3.947, 0.714, 8.104], [4.177, 0.362, 12.496], [9.305, 6.053, 7.626], [10.428, 1.188, 10.202], [6.349, 5.993, 7.58], [1.763, 5.206, 11.881], [4.806, 1.905, 12.178], [7.565, 9.588, 9.074], [6.233, 4.165, 5.644], [0.532, 7.656, 12.22], [6.339, 5.727, 5.974], [6.504, 0.295, 8.849], [4.961, 0.568, 9.365], [1.16, 9.074, 11.694], [2.498, 0.951, 5.959], [7.126, 8.416, 8.055], [6.422, 2.822, 6.511], [9.533, 4.225, 5.749], [9.63, 5.436, 12.01], [5.677, 7.123, 9.863], [3.792, 3.289, 12.032], [4.465, 9.702, 10.113], [5.906, 7.376, 8.286], [2.912, 2.14, 20.529], [10.113, 2.238, 20.664], [1.218, 1.127, 20.479], [9.979, 6.402, 24.337], [6.577, 7.518, 20.614], [2.975, 7.656, 22.753], [4.754, 8.558, 20.993], [2.978, -0.318, 22.948], [4.728, 9.068, 23.236], [6.477, 7.656, 22.755], [8.204, 4.848, 19.582], [1.231, 5.252, 24.761], [4.727, 2.445, 24.708], [9.978, 4.93, 22.951], [1.228, 7.692, 24.71], [6.476, 2.406, 22.751], [8.224, 2.444, 24.707], [8.227, 7.694, 24.712], [4.729, 0.005, 24.761], [9.837, 6.119, 19.022], [4.688, 3.456, 20.956], [8.476, 1.034, 20.78], [4.728, 3.817, 23.236], [1.228, 9.067, 23.239], [2.304, 3.442, 18.756], [9.52, 9.366, 16.247], [1.228, 2.444, 24.706], [8.227, 0.005, 24.766], [2.978, 2.407, 22.752], [6.608, 0.234, 19.286], [11.562, 6.284, 20.979], [4.728, 5.254, 24.764], [9.753, 8.7, 18.852], [9.977, 7.656, 22.755], [6.48, -0.319, 22.947], [1.134, 4.988, 19.454], [8.311, 6.371, 20.964], [6.477, 4.931, 22.948], [6.189, 5.652, 20.088], [8.227, 9.067, 23.241], [5.393, 1.91, 16.585], [2.979, 6.402, 24.335], [6.578, 1.956, 20.656], [1.51, 6.86, 18.216], [6.568, 7.085, 16.855], [9.977, -0.32, 22.952], [3.654, 1.316, 18.739], [6.478, 1.152, 24.335], [8.174, 3.543, 21.183], [9.978, 1.152, 24.336], [6.477, 6.402, 24.337], [8.226, 5.255, 24.761], [9.219, 0.83, 18.221], [6.756, 3.479, 17.038], [4.682, 0.891, 20.898], [1.228, 0.005, 24.762], [2.979, 1.154, 24.335], [7.388, 5.355, 17.673], [1.155, 8.763, 21.127], [3.458, 2.769, 17.27], [8.226, 3.818, 23.236], [1.311, 3.633, 21.121], [1.229, 3.818, 23.236], [4.22, 9.704, 17.179], [4.866, 4.071, 17.927], [8.208, 8.88, 20.914], [9.969, 7.532, 20.635], [2.98, 4.932, 22.945], [2.723, 7.543, 20.736], [4.724, 7.695, 24.707], [9.977, 2.406, 22.753], [4.722, -0.364, 19.255], [10.406, 7.724, 17.308], [5.364, 8.414, 12.169], [4.63, 0.836, 15.166], [9.494, 1.187, 16.391], [1.408, 8.975, 16.811], [4.599, 4.992, 14.675], [8.403, -0.32, 19.456], [8.213, 7.196, 15.732], [6.502, 9.0, 15.948], [6.216, 4.294, 15.263], [8.094, 9.038, 14.968], [4.706, 2.282, 13.934], [8.034, 0.571, 15.313], [3.077, 8.746, 19.12], [3.252, 5.818, 19.815], [3.291, 4.223, 15.749], [7.0, 3.066, 19.042], [2.955, 1.374, 15.826], [8.564, 2.826, 16.517], [4.704, 4.738, 19.623], [6.295, 8.018, 18.654], [9.978, 3.675, 19.264], [3.074, 8.174, 17.298]]}, "run_times": ["melt and quench of 2 cells with the learned potential PET-MAD, 64 runs (167 atoms): 2,304 to 5,700 s each on 4 vCPUs (AMD EPYC, Intel Xeon).", "r²SCAN relaxation, 128 runs (167 atoms): 124 to 1,288 s each on 16 vCPUs (AMD EPYC, Intel Xeon).", "HSE06 single point, 3 runs (167 atoms): 437 to 602 s each on 16 vCPUs (AMD EPYC)."]}